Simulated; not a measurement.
{"formula": "CsCdVBr6", "space_group": "C2", "property": "magnetic ordering temperature, exchange couplings and magnons", "method": {"name": "r²SCAN+U+rVV10 (U = 1 eV on V) fit to collinear orders' energies, with a classical Monte Carlo", "program": "The DFT code and UppASD 6.0.2", "known_error": "On oxides and fluorides with a U it was mostly too low, and came within a quarter of the measured ordering temperature for 7 of 9 in our first test but only 1 of 11 in a second, where it gave 0.1 to 2 times the measured one, and it was far too high for a ferromagnetic iodide."}, "notes": ["These values belong to the calculated collinear order, which may well not be the real one, and another order would have others.", "The couplings are from the energies of collinear orders, with the relaxed crystal held. 11 runs were made, in cells of up to 36 atoms. The k-meshes have 8 to 18 points.", "The model leaves out anisotropy, which can hold a collinear order against a small gain.", "The Curie–Weiss temperature is much rougher than an ordering temperature, and can have the wrong sign where couplings compete.", "A coupling's neighbours are the number of such pairs that an atom of its first site has, on average.", "With the same couplings, quantum spins S would have mean-field and Curie–Weiss temperatures (S + 1)/S times as large as these classical ones.", "With a U the couplings and magnons may still be too strong. Classical spins order too low, which can hide that in the temperature.", "The remaining notes are on the crystal's structure and ground state.", "The crystal's structure is within 0.1 Å of space group P312.", "In our tests on five chlorides and bromides, the gap in r²SCAN with a U was up to 1.5 eV too narrow.", "r²SCAN+U+rVV10 can choose the wrong magnetic order, or give one to a crystal that really has none.", "With a U, an order of the d orbitals can distort a crystal far more than it really does."], "caution": "Some of these results are doubtful; see the notes after them.", "structure": {"cell": {"a": 6.863, "b": 11.933, "c": 8.038, "beta": 90.23}, "sites": [["Cs", "2a", 0, 0, 0], ["Cd", "2b", 0, 0.3331, 0.5], ["V", "2b", 0, 0.6671, 0.5], ["Br", "4c", 0.1272, 0.5105, 0.6907], ["Br", "4c", 0.1647, 0.81, 0.6884], ["Br", "4c", 0.197, 0.1757, 0.6859]], "relaxed_in": "r²SCAN+U+rVV10 (U = 1 eV on V)", "starting_structure": "a calculated one from the Alexandria database"}, "values": {"neel_temperature_K": null, "mean_field_temperature_K": null, "curie_weiss_temperature_K": -3.3, "model_keeps_the_order": false, "magnon_bandwidth_meV": null, "mean_spins_with_what_they_induce_μB": {"V": 2.0}, "chief_couplings": [{"pair": "V–V", "distance_Å": 6.86, "neighbours": 2, "spins": "opposed", "J_meV": -0.18}, {"pair": "V–V", "distance_Å": 6.88, "neighbours": 2, "spins": "opposed", "J_meV": -0.12}, {"pair": "V–V", "distance_Å": 6.88, "neighbours": 2, "spins": "parallel", "J_meV": -0.11}, {"pair": "V–V", "distance_Å": 8.04, "neighbours": 2, "spins": "opposed", "J_meV": -0.01}]}, "ground_state": {"method": "r²SCAN+U+rVV10", "program": "dft", "energy_above_hull_meV_per_atom": 63, "magnetic_order": "antiferromagnetic"}, "notes_on_the_results": {"notes": ["They are fitted to E = −Σ J e·e over pairs of unit vectors, so a positive J favours parallel spins. There are 4 couplings, out to 8.0 Å, which take in those of longer bonds. The fit misses the energies by 0.01 meV per spin, where those energies span 0.62 meV per spin.", "All of one atom's couplings add up to: V +0.40 meV. In such a sum each counts as positive where it favours this order. In the model, parallel spins lie 0.62 meV per spin above this order, with the structure held.", "Cooled in UppASD, the model ends in a spiral or canted state, 0.03 meV per spin below this order. That gain is 14.5% of the cooled state's energy. In that state the V–V pairs at 6.88 Å that are parallel in this order have a mean cosine of −0.31, and the V–V pairs at 6.88 Å that are opposed in this order have a mean cosine of −0.32.", "In a classical Monte Carlo (UppASD) the cooled state orders at 0.73 K, against 1.8 K in mean field. Since that state isn't the collinear order that was calculated, neither of its temperatures is given as a value.", "The remaining notes are on the crystal's structure and ground state.", "The crystal's relaxation began in space group P312 with 9 atoms in the primitive cell, and didn't keep that symmetry."]}, "run_times": {"this_property": ["r²SCAN+U+rVV10 single point, 11 runs (spin-polarised): from 19 s (18 atoms, 18 k-points) to 1.7 min (36 atoms, 12 k-points) on 16 vCPUs (Intel Xeon), summing to 7.9 min.", "UppASD, classical Heisenberg Monte Carlo temperature scan with the model's ground state (2 spins and 8 couplings per cell, supercells of some thousands of spins): 46 s on 16 vCPUs (AMD EPYC).", "Together these used 2.3 vCPU-hours."]}}